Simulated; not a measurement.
{"formula": "Cs2EuP2O7", "space_group": "C2/c", "property": "relaxed structure and formation energy", "method": {"name": "r²SCAN", "program": "dft", "known_error": "On oxides and halides in our tests, it missed measured formation enthalpies by 0.07 eV per atom and volumes by 1% on average. Its competing phases and elements may have used any of our builds. Put on one zero, their energies agreed within 0.13 meV per atom in nine of ten, but about one magnetic run in fifty ended in another state."}, "notes": ["A learned potential took the relaxation's first steps, and DFT finished it. No distortion of lower symmetry was looked for, except any that an order of spins or orbitals brings, so the crystal may be unstable against one.", "The hull is built from a list of measured and predicted phases of these elements, in the same method. Most of those were relaxed by a learned potential and then loosely by DFT, which in a few left the potential's cell as it was.", "A label such as O1 counts that element's sites, in the structure's order.", "The formation energy is relative to bcc Cs, distorted bcc Eu (antiferromagnetic in r²SCAN), black P (measured enthalpies usually start from red P or else from white P, which lies higher) and O₂ molecules.", "r²SCAN can make the volume of a compound of divalent Eu 5% too small.", "r²SCAN can choose the wrong magnetic order, or give one to a crystal that really has none."], "caution": "Some of these results are doubtful; see the notes after them.", "structure": {"cell": {"a": 10.578, "b": 6.079, "c": 13.505, "beta": 106.43}, "sites": [["Cs", "8f", 0.144, 0.2265, 0.6665], ["Eu", "4c", 0.25, 0.25, 0], ["P", "8f", 0.0352, 0.2679, 0.3677], ["O", "4e", 0, 0.172, 0.25], ["O", "8f", 0.0975, 0.2903, 0.1098], ["O", "8f", 0.1059, 0.4868, 0.37], ["O", "8f", 0.121, 0.0854, 0.4284]], "relaxed_in": "r²SCAN", "before_relaxation": {"source": "a guess, made by putting other elements into another crystal's structure, and relaxing or resizing it with learned potentials", "space_group": "C2/c", "cell": {"a": 10.596, "b": 6.084, "c": 13.63, "beta": 105.86}, "sites": [["Cs", "8f", 0.1418, 0.2297, 0.6656], ["Eu", "4c", 0.25, 0.25, 0], ["P", "8f", 0.0369, 0.2639, 0.3686], ["O", "4e", 0, 0.1835, 0.25], ["O", "8f", 0.0935, 0.2821, 0.1058], ["O", "8f", 0.1088, 0.4821, 0.3766], ["O", "8f", 0.1219, 0.0761, 0.423]]}}, "values": {"formation_energy_eV_per_atom": -2.689, "energy_above_hull_meV_per_atom": 0, "cohesive_energy_eV_per_atom": 5.21, "band_gap_eV": 0.79, "gap_is_direct": true, "least_direct_gap_eV": 0.79, "density_g_per_cm3": 4.72, "volume_Å3_per_atom": 17.35, "magnetic_order": "ferromagnetic", "kind_of_order_is_decided_in_this_method": false, "net_moment_μB_per_formula_unit": 7.0, "dimensions_of_bonding": 3, "is_polar": false, "nearest_neighbours_Å": {"P–O": 1.52, "Eu–O": 2.49, "Cs–O": 3.04}, "neighbours": {"Cs": "10 O at 3.04 to 3.45 Å [1 more O at 3.67 Å]", "Eu": "6 O (4 at 2.49 and 2 at 2.54 Å) [EuO₆ octahedron, angles 85 to 95°]", "P": "4 O (3 at 1.52 and 1 at 1.63 Å)", "O1": "2 P at 1.63 Å (138° apart) and 2 Cs at 3.23 Å", "O2, O3 and O4": "1 P at 1.52 Å, 1 Eu at 2.49 to 2.54 Å and 3 Cs at 3.04 to 3.45 Å"}, "shortest_distances_of_other_pairs_Å": {"Cs–P": 3.51}, "lowest_mixture_of_other_formulas": [{"formula": "Cs5P3O10", "space_group": "C2/c", "share_of_atoms": 0.595, "formation_energy_eV_per_atom": -2.429, "structure_is_by_analogy": true}, {"formula": "Eu5(PO4)4", "space_group": "P-1", "share_of_atoms": 0.303, "formation_energy_eV_per_atom": -3.07, "structure_is_by_analogy": true}, {"formula": "Eu5O(PO4)3", "space_group": "P6_3/m", "share_of_atoms": 0.096, "formation_energy_eV_per_atom": -3.148, "structure_is_from": "the Materials Project"}, {"formula": "Cs3P11", "space_group": "C2/c", "share_of_atoms": 0.007, "formation_energy_eV_per_atom": -0.426, "structure_is_by_analogy": true}], "energy_above_that_mixture_meV_per_atom": -11}, "notes_on_the_results": {"notes": ["The lowest orders that were compared lie within 1 meV per magnetic atom of each other, so in this method the crystal would order only below about 10 K, if at all, unless other pairs of spins couple more strongly.", "Through its 6 O, Eu shares corners with 6 P. Through its 4 O, P shares corners with 3 Eu and 1 P (P–O–P 138°). That count leaves out Cs.", "Learned potentials relaxed some other structures of this formula and put them higher, and DFT didn't calculate them, so one may still be lower. The nearest is in space group Cm, and is estimated to lie about 10 meV per atom higher.", "The relaxed crystal is itself among the listed phases, one built by analogy with a form of Cs₂SrP₂O₇.", "The magnetic order is undecided, since the lowest states are too close to rank with confidence.", "The gap depends on the order: in r²SCAN and on the same k-points, another state, with opposed spins and no net moment, has a gap that is 0.07 eV wider.", "The band gap is direct, at Γ. Both edges of the gap belong to the majority spin. The valence bands are as high at the zone-boundary point k = (1, 0, 0), to within 0.01 eV. r²SCAN puts europium's filled 4f states too high, so the real gap may be much wider than r²SCAN's. Here k is in the reciprocal axes of the conventional cell."]}, "run_times": {"relaxation_and_ground_state": ["The learned potential PET-OMat, first guess at the structure, which DFT may not use (24 atoms): 10 s on 4 vCPUs (AMD EPYC).", "r²SCAN single point, 17 runs (spin-polarised): from 10 s (24 atoms, 30 k-points) to 76 s (48 atoms, 60 k-points) on 16 vCPUs (Intel Xeon), summing to 8.5 min.", "r²SCAN relaxation (24 atoms, 50 k-points, spin-polarised, 6 steps): 37 s on 16 vCPUs (Intel Xeon).", "r²SCAN single point with band energies, 2 runs (24 atoms, 120 k-points, spin-polarised): 48 s (bands at 18 k-points) and 1.9 min (bands at 105 k-points) on 16 vCPUs (Intel Xeon).", "Together these used 3.2 vCPU-hours."]}}